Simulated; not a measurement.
{"formula": "RbInH2", "space_group": "Pnma", "property": "electric field gradients and quadrupole couplings", "method": {"name": "r²SCAN", "program": "dft", "known_error": "In our tests on 74 crystals, 83 quadrupole couplings of various elements lay typically 10% from the measured ones, and within 25% four times in five, though small ones can be far off."}, "notes": ["The gradients are for atoms at rest. Vzz is the tensor's principal value of largest size. A coupling is the size of eQVzz/h, for the isotope's tabulated quadrupole moment Q (Stone, IAEA, INDC(NDS)-0833, 2021). A site's number counts its element's sites in the structure's order.", "Spin–orbit coupling is left out, which can move the gradients at and beside In. In our tests it moved some heavy elements' by next to nothing, and Bi's in Bi₂Se₃ by over half.", "Our tests had no ²H.", "The remaining notes are on the crystal's structure and ground state.", "The gap in r²SCAN is typically 20 to 30% too narrow, by our tests."], "caution": "The crystal's structure or ground state is in some doubt; see the notes after the results.", "structure": {"cell": {"a": 8.303, "b": 5.101, "c": 8.463}, "sites": [["Rb", "4c", 0.1253, 0.25, 0.1358], ["In", "4c", 0.0593, 0.25, 0.551], ["H", "4c", 0.0838, 0.25, 0.7652], ["H", "4c", 0.274, 0.25, 0.4923]], "relaxed_in": "r²SCAN", "starting_structure": "a guess, made by putting other elements into another crystal's structure, and relaxing or resizing it with learned potentials"}, "values": {"sites": {"Rb": {"Vzz_1e21_V_per_m2": 3.07, "asymmetry": 0.14, "isotope": "87Rb", "quadrupole_coupling_size_MHz": 9.9, "highest_NQR_line_MHz": 4.97}, "In": {"Vzz_1e21_V_per_m2": 7.35, "asymmetry": 0.23, "Vzz_axis": "at 57° to the line to its nearest atom, an H", "isotope": "115In", "quadrupole_coupling_size_MHz": 137, "highest_NQR_line_MHz": 22.8}, "H1": {"Vzz_1e21_V_per_m2": 0.68, "asymmetry": 0.01, "isotope": "2H", "quadrupole_coupling_size_MHz": 0.047, "highest_NQR_line_MHz": 0.035}, "H2": {"Vzz_1e21_V_per_m2": 0.6, "asymmetry": 0.03, "isotope": "2H", "quadrupole_coupling_size_MHz": 0.041, "highest_NQR_line_MHz": 0.031}}}, "ground_state": {"method": "r²SCAN", "program": "dft", "energy_above_hull_meV_per_atom": 12, "magnetic_order": "none"}, "notes_on_the_results": {"notes": ["By Löwdin's projections, In's p orbital along the axis of Vzz holds 0.65 electrons, and the two across it 0.83 each on average. These counts move charge from anions to cations, so they compare only between sites with like neighbours, and to about 0.03 electron. In our tests an imbalance of under 0.2 electron followed the gradient poorly.", "The remaining notes are on the crystal's structure and ground state.", "The crystal's relaxation moved far from the starting structure.", "The crystal lies 12 meV per atom above another structure of this formula, one from OQMD in space group Cmcm."]}, "run_times": {"this_property": ["r²SCAN single point with electric field gradients (16 atoms, 128 k-points): 19 s on 4 vCPUs (Intel Xeon).", "r²SCAN single point (16 atoms, 128 k-points): 29 s on 4 vCPUs (Intel Xeon).", "Together these used 3.2 vCPU-minutes."]}}